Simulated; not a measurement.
{"formula": "Sr2ZnAl7", "space_group": "P-4m2", "property": "optical response and colour of a metal", "method": {"name": "r²SCAN", "program": "dft", "known_error": "In our tests on 21 metals, its reflectance near 633 nm missed the measured one by 4 percentage points in the median, but by 19 to 28 in copper, TiN and AuAl₂, and in an earlier test by 38 in VN."}, "notes": ["The spectrum is that of independent particles, without local fields or spin–orbit coupling. The free electrons' damping isn't calculated, but taken as 0.1 eV. The transitions between bands are smeared by 0.1 eV, and their lifetimes, which would smooth peaks and dips, are left out.", "A reflectance is a flat surface's at normal incidence, and the colour is that of its mirror reflection in daylight. They and ε are means over polarisations. The film is free-standing and has that mean ε, and the sunlight is AM1.5G. The sphere is far smaller than the wavelength, and a value for a range is a mean over photon energy.", "The lowest plasmon is taken as the first energy at which ε₁ rises through zero with an ε₂ under 2, or under 5 if that zero is sharp. The strongest peak of energy loss can lie far higher. Over 8 eV ε₁ often grazes zero, so the plasmon can be many eV wide, and another zero could have counted. Its energy hasn't been tested against measurement."], "values": {"unscreened_plasma_energy_of_free_electrons_eV": 4.15, "least_unscreened_plasma_energy_over_polarisations_eV": 1.85, "polarisation_of_plasmon_and_onset": "across c", "lowest_plasmon_eV": 12.8, "interband_onset_eV": null, "reflectance_percent": {"450 nm": 64, "550 nm": 60, "633 nm": 59, "650 nm": 59}, "permittivity_at_633_nm": {"ε1": 5.5, "ε2": 33}, "interband_ε2": {"0.5 eV": 40, "0.75 eV": 33, "1 eV": 21, "1.25 eV": 19, "1.5 eV": 20, "2 eV": 32, "3 eV": 21, "5 eV": 4.1}, "colour_CIELAB": {"L*": 82, "a*": 1, "b*": -3, "C*": 3}, "sunlight_absorbed_by_an_opaque_piece_percent": 40, "daylight_through_a_10_nm_film_percent": 13, "width_of_hyperbolic_range_eV": 0.0, "absorption_of_a_small_sphere_in_water_um2_per_um3": {"400 to 700 nm": 8.9, "700 to 1350 nm": 4.9}, "mean_interband_ε2_from_800_to_2500_nm": 26}, "structure": {"cell": {"a": 4.402, "c": 11.268}, "sites": [["Sr", "2g", 0, 0.5, 0.2465], ["Zn", "1a", 0, 0, 0], ["Al", "1b", 0.5, 0.5, 0], ["Al", "1c", 0.5, 0.5, 0.5], ["Al", "1d", 0, 0, 0.5], ["Al", "2g", 0, 0.5, 0.6367], ["Al", "2g", 0, 0.5, 0.8697]], "relaxed_in": "r²SCAN", "starting_structure": "a calculated one from the Alexandria database"}, "ground_state": {"method": "r²SCAN", "program": "dft", "energy_above_hull_meV_per_atom": 18, "magnetic_order": "none"}, "notes_on_the_results": {"notes": ["The free electrons' plasma energy is 4.15 eV (4.9 across c and 1.8 along c). The plasmon is given for light polarised across c, where the crystal conducts best. That polarisation's ε₁ first rises through zero at 1.27 eV, but with an ε₂ of 16 that is too damped to count as a plasmon. The lowest zero that is sharp, or has little loss, is the plasmon at 12.80 eV.", "Up to 8 eV, the mean ε₂ of the transitions between bands has a local peak of 34 at 1.9 eV. For light polarised across c, the ε₂ of the transitions between bands is already over 1 at 0.3 eV, the lowest energy that is looked at, so no onset is given. A clear window, in which it stays under 1 just above the plasmon, is looked for only where the plasmon lies under 5 eV.", "Between 0.5 and 5 eV, a small sphere of it in water absorbs with its most prominent peak at 1.28 eV, where its cross-section for each volume is 6.4 μm² per μm³ and ε is 0.26 + 16i for the polarisation that absorbs most. By 5 eV that cross-section has risen further, to 95. The sphere's plasmon needs ε₁ near −3.5 and a small ε₂.", "From 0.3 eV, the lowest energy that is looked at, to 1.27 eV, ε₁ is negative for one polarisation and positive for another, and that is the widest of several such stretches. But to count as hyperbolic it has to be larger in size than ε₂ in both, and no such range is 0.05 eV wide. Within that stretch it comes nearest at 0.32 eV, where ε is −188 + 108i across c and 35 + 43i along c."]}, "run_times": {"this_property": ["r²SCAN single point with independent-particle optics (10 atoms, 294 k-points, 72 empty bands, k·p interpolation between the k-points): 10 min on 4 vCPUs (AMD EPYC)."]}}